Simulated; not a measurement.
{"formula": "CrSnSe2", "space_group": "R-3m", "property": "band gap", "method": {"name": "HSE06, without phonons or spin–orbit coupling", "program": "dft", "known_error": "In our tests HSE06 left no gap in two magnets that are measured to have one of about 1 eV or more."}, "notes": ["The calculation keeps the crystal's symmetry, so it could miss a gap that needs orbitals or charges to order, or atoms to pair.", "The remaining notes are on the crystal's structure and ground state.", "Without a U, r²SCAN can turn an insulating sulfide or selenide with moments into a metal, as r²SCAN did GaV₄S₈ in our tests, though most such metals had no gap in HSE06 either.", "r²SCAN can give a metal moments that are too large, or that the real one lacks, and can choose the wrong order."], "caution": "The crystal's structure or ground state is in some doubt; see the notes after the results.", "values": {"band_gap_eV": 0.0}, "structure": {"cell": {"a": 3.562, "c": 26}, "sites": [["Cr", "3a", 0, 0, 0], ["Sn", "3b", 0, 0, 0.5], ["Se", "6c", 0, 0, 0.388]], "relaxed_in": "r²SCAN", "starting_structure": "a calculated one from the Alexandria database"}, "ground_state": {"method": "r²SCAN", "program": "dft", "energy_above_hull_meV_per_atom": 81, "band_gap_eV": 0.0, "band_gap_with_spin_orbit_eV": 0.0, "magnetic_order": "antiferromagnetic", "kind_of_order_is_decided_in_this_method": false}, "notes_on_the_results": {"notes": ["The remaining notes are on the crystal's structure and ground state.", "The magnetic order is undecided, since the lowest states are too close to rank with confidence.", "In its magnetic order, a distortion strains the crystal by up to 1.3% and shifts atoms by up to 0.04 Å, which is averaged out in the structure that is given."]}, "run_times": {"this_property": ["HSE06 single point with band energies (16 atoms, 48 k-points, bands at 8 k-points, spin-polarised): 99 s on 16 vCPUs (AMD EPYC).", "HSE06 single point with band energies (16 atoms, 48 k-points, bands at 8 k-points, spin-polarised): 94 s on 32 vCPUs (AMD EPYC).", "PBEsol+U single point, 6 runs (16 atoms, 12 k-points, spin-polarised): 12 to 17 s each on 4 vCPUs (AMD EPYC), summing to 84 s.", "PBEsol+U search for the lowest filling of the orbitals (16 atoms, 12 k-points, spin-polarised, light settings): 18 s on 4 vCPUs (AMD EPYC).", "Together these used 83 vCPU-minutes."]}}